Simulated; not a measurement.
{"film": "amorphous In–Ga–Zn oxide (In:Ga:Zn = 2:1:3)", "defect": "one added H", "method": "Plane-wave PAW DFT in VASP 6.6.1, with the potentials In_d, Ga_d_GW, Zn, O and H, at 450 eV, in a periodic amorphous cell of about 72 metal atoms, made self-consistent at the one k-point (¼, ¼, ¼). Each run begins with a rough one in PBEsol, which in a charged cell gives a BRMIX warning, as it starts from neutral atoms. Every run is a single point at a structure that r²SCAN relaxed in our DFT code, in a cell that a learned potential had quenched. A defect's structure is a minimum from a search about one site. It needn't be the lowest there, nor its charge the stable one. The cell has one defect for about 100 O, and a uniform background cancels any charge. Its O are matched to the perfect film's by the least movement, which also names any vacant site, and a distance from the defect is from the nearest of that site and its H. r²SCAN and LAK are meta-GGAs, and HSE06 is a screened hybrid. A shift is a core electron's binding energy, as XPS sees it, less its element's mean in the perfect cell. An initial-state shift has no hole, and is that of the depth of r²SCAN's 1s level, for the metals too. A shift with the hole comes from the cost in total energy of taking an electron from one atom's O 1s, In 3d, Ga 2p or Zn 2p shell and out of the cell, while the valence electrons relax, without spin, and the atoms and the other core electrons are held. That cost less the 1s level's depth is set against its mean over eight O, or two atoms of that metal, drawn at random from the perfect cell, and the difference is added to the initial-state shift. A defect's cell is aligned with the perfect one on the levels of the half of the atoms that lie furthest from the defect. The atoms described are any hydroxyl's O, the nearest metal to any H on metal and, where electrons are trapped, the nearby metal or pair of metals whose spheres gain most s electrons in r²SCAN. Beside an H, those must also match the metals that hold the electrons in our DFT code. If that leaves no O or no metal, the most changed one is added, which is that within 4 Å whose 1s level the defect moves most, up or down. In, Ga and Zn count as bonded to O within 2.65, 2.35 and 2.5 Å, and to H within 2.45, 2.2 and 2.25, and H to O within 1.3.", "film's_making": "The film is modelled by 7 cubic, periodic and stoichiometric cells of 162 atoms, with no surface and no hydrogen of their own. A learned potential cooled each from a melt, at 10 K/ps from 1,900 to 700 K, at no pressure. 3 more of this film's cells were dropped for beginning to crystallise. r²SCAN relaxed the cells to zero pressure, though a cube keeps a shear stress of about 1 GPa, and aged them: it put a vacancy (neutral, and +2) or a proton at each O, or a hydride beside each metal atom, relaxed, undid that and relaxed again, and kept any form that was over 0.04 eV lower with no O–O or metal–metal bond. A wider search can still find lower ones. A sputtered or ALD film isn't made so, and its structure may differ.", "known_errors": "An initial-state shift can have the wrong sign beside a defect: in our first 450 or so defects, r²SCAN's hole added 0.4 to 1.0 eV at a hydroxyl, and took 0.3 to 1.0 eV from a metal with trapped electrons, 0.2 ± 0.1 from a hydride's metal and 0.1 ± 0.2 from an O beside a vacancy. Beside a charged defect that was alone, with no free carriers, the shifts would be roughly 0.2 eV higher for each positive charge and lower for each negative one, which can be 100% of them, and that isn't added. The few drawn atoms leave the zero of the shifts with a hole unsure by about 0.04 eV, or 8% of a shift of 0.5 eV. In five defects' cells, a cutoff of 600 eV or four k-points moved r²SCAN's shifts by at most 0.01 eV, or 2% of their mean size. Between gases, such shifts were within about 5% of those of PySCF with all electrons, though each metal had only two or three gases. No larger cell was tried, and no second code has repeated a film.", "lab_check": "Against hydroxyls' measured O 1s shifts in eight crystalline hydroxides and oxyhydroxides, r²SCAN's were 14% (0.16 eV) off on average, mostly too small, which passes our bar of 25%. LAK's and HSE06's were 12% off. In amorphous InGaZnO₄, ZnGa₂O₄ and ZnAl₂O₄, seven separations of O 1s from a metal's line, less the same in that metal's own oxide, were 92% (0.23 eV) off in r²SCAN, which misses that bar, though the sources themselves scatter by 0.1 to 0.3 eV. The shifts of metal–metal bonds in GaSe and InSe had the right sign and were 33% too small, but are too few for a test. No shift at a vacancy or a hydride was checked.", "series": "XPS shifts: added H atoms in amorphous In–Ga–Zn oxide (In:Ga:Zn = 2:1:3)", "cell": {"name": "cell 3, site 135", "atoms_with_no_defect": "In24 Ga12 Zn36 O90", "side_Å": 12.69, "film's_density_g/cm³": 6.06}, "charge": "−1", "hydrogen_is": "H on metal", "atoms_within_4_Å_of_the_defect_or_described_below,_by_their_numbers_in_this_cell,_xyz_in_Å": "H 162: 0.00 0.00 0.00; Zn 54: 0.38 -1.30 -1.09; In 14: 0.14 1.16 1.40; O 156: 1.88 -0.04 -1.62; O 73: -0.06 -2.44 0.60; O 83: -1.68 1.94 0.36; Zn 61: -1.77 -1.75 1.10; O 129: -1.42 -0.34 2.41; Zn 69: 1.40 -1.76 1.74; O 153: -1.24 -1.43 -2.14; O 135: 1.32 2.57 0.21; O 140: 1.54 0.01 2.52; Zn 56: -1.71 1.94 -1.58; In 6: 1.47 2.09 -1.93; O 77: -0.33 1.47 -2.87; Zn 71: 3.26 -0.01 -0.23; Zn 50: -2.80 0.79 1.63; Zn 52: -2.89 -0.85 -1.51; O 96: -3.46 -0.76 0.40; O 144: 3.08 -1.82 0.70; O 74: 1.23 -3.12 -1.67; O 137: -0.30 2.42 3.02; In 21: -0.80 -0.36 -3.87", "about_this_form": ["This form came from a search for H on metal, which usually isn't the lowest at this charge: in r²SCAN a hydroxyl beside a metal–metal bond is often lower.", "The film doesn't go back once this defect is undone, so its changes include a lasting rearrangement."], "atoms": [{"line": "O 1s of atom 137", "is": "the most changed O within 4 Å", "neighbours_(and_how_many_O_each_metal_has)": "Zn at 1.94 Å (4 O), In at 2.04 Å (4 O), In at 2.10 Å (5 O)", "from_the_defect_Å": 3.88, "in_the_perfect_film": "Zn at 1.99 Å (4 O), In at 2.08 Å (4 O), Zn at 2.09 Å (4 O), In at 2.22 Å (6 O)", "moved_from_there_Å": 0.1, "initial-state_shift_in_r²SCAN_eV": -0.33, "of_which_the_change_from_the_perfect_film_eV": -0.37, "shift_with_the_hole_eV": {"r²SCAN": -0.48, "LAK": -0.47, "HSE06": -0.49}}, {"line": "Zn 2p of atom 54", "is": "the nearest metal to an H on metal", "neighbours": "O at 1.93, 2.03, 2.09 and 2.09 Å; H at 1.74 Å; nearest metal Zn at 3.04 Å", "from_the_defect_Å": 1.74, "in_the_perfect_film": "O at 1.90, 1.92, 2.00 and 2.04 Å; nearest metal Ga at 2.98 Å", "moved_from_there_Å": 0.16, "initial-state_shift_in_r²SCAN_eV": -0.23, "of_which_the_change_from_the_perfect_film_eV": 0.06, "shift_with_the_hole_eV": {"r²SCAN": -0.52, "LAK": -0.58, "HSE06": -0.57}}], "other_atoms_within_4_Å": {"columns": "the atom (and its neighbours), its distance from the defect in Å, its initial-state shift in r²SCAN, and the change in that from the perfect film, in eV", "rows": ["In 14 (5 O and 1 H, was 6 O) 1.82 -0.52 -0.23", "O 156 (InZn3, was In2Zn2) 2.49 -0.33 -0.14", "O 73 (GaZn3) 2.52 -0.24 -0.12", "O 83 (InZn3) 2.60 -0.31 -0.21", "Zn 61 (4 O) 2.73 0.16 -0.07", "O 129 (InZn3) 2.82 -0.24 -0.07", "Zn 69 (4 O) 2.84 -0.05 0.01", "O 153 (InZn2) 2.86 -0.55 -0.22", "O 135 (In4) 2.90 -0.25 0.13", "O 140 (In2Zn) 2.95 -0.63 -0.10", "Zn 56 (4 O) 3.03 -0.44 -0.17", "In 6 (6 O) 3.21 0.01 -0.08", "O 77 (In2Zn) 3.24 -0.57 -0.06", "Zn 71 (4 O, was 5 O) 3.26 0.09 0.33", "Zn 50 (4 O) 3.34 0.39 -0.02", "Zn 52 (4 O) 3.37 0.11 -0.09", "O 96 (InZn4) 3.57 0.49 -0.09", "O 144 (InZn3) 3.65 0.17 0.01", "O 74 (In2GaZn) 3.75 0.15 -0.21", "In 21 (5 O) 3.96 -0.25 -0.07"]}, "initial-state_shifts_in_r²SCAN_of_the_cell's_90_O": {"mean_change_from_the_perfect_film_of_the_12_within_4_Å_eV": -0.12, "greatest_eV": {"here": 0.72, "at_the_same_sites_in_the_perfect_film": 0.71}, "number_over_+0.8_eV": {"here": 0, "at_the_same_sites_in_the_perfect_film": 0}}, "rough_addition_to_the_shifts_beside_the_defect_if_it_were_alone,_with_no_background_or_free_carriers,_as_a_point_charge_in_the_film's_calculated_static_permittivity_eV": -0.18, "mean_seconds_for_one_hole_on_16_vCPUs,_with_the_last_two_starting_from_r²SCAN's_orbitals": {"the start in PBEsol": 215, "r²SCAN": 390, "LAK": 464, "HSE06": 2359}, "run_times": ["r²SCAN ground state, with core levels and field gradients, in VASP, 2 runs (162 to 163 atoms): 637 to 955 s each on 16 vCPUs (Intel Xeon).", "single points with a core hole in r²SCAN, then LAK, then HSE06, in VASP, 2 runs (163 atoms): 3,192 to 3,667 s each on 16 vCPUs (AMD EPYC, Intel Xeon).", "LAK ground state, with core levels and field gradients, in VASP (163 atoms): 467 s on 16 vCPUs (AMD EPYC).", "HSE06 ground state, with core levels and field gradients, in VASP (163 atoms): 2,967 s on 16 vCPUs (AMD EPYC)."]}